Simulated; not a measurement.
{"formula": "Zr2Co", "space_group": "I4/mcm", "property": "relaxed structure and ground state", "method": {"name": "PBEsol", "program": "dft", "in_general": "The crystal is relaxed with density functional theory in a plane-wave PAW code, using PBEsol, a GGA functional, with spin. DFT starts from a learned potential's guess (PET-MAD or PET-OMat) where that lies near the starting structure, and from the starting structure too where the guess goes far. A few collinear magnetic orders are tried wherever a moment survives, and the relaxation keeps the starting symmetry unless such an order lowers it. All this is at 0 K, for perfectly ordered crystals, without zero-point energy, spin–orbit coupling, a Hubbard U or long-range dispersion forces."}, "values": {"volume_Å3_per_atom": 17.64, "density_g_per_cm3": 7.57, "formation_energy_eV_per_atom": -0.284, "band_gap_eV": 0.0, "magnetic_order": "none"}, "structure": {"cell": {"a": 6.26, "c": 5.402}, "sites": [["Zr", "8h", 0.1704, 0.6704, 0], ["Co", "4a", 0, 0, 0.25]], "relaxed_in": "PBEsol", "starting_structure": "a measured one from the Crystallography Open Database", "before_relaxation": {"space_group": "I4/mcm", "cell": {"a": 6.364, "c": 5.518}, "sites": [["Zr", "8h", 0.1704, 0.6704, 0], ["Co", "4a", 0, 0, 0.25]]}}, "measured": ["Measured at an unlisted temperature: a = 6.364 Å and c = 5.518 Å (Havinga et al., Journal of the Less-Common Metals 27, 169, 1972; COD 1524514). The relaxed volume is 5.3% smaller. In the measured cell, the relaxed fractional coordinates put every atom within 0.01 Å of its measured place."], "notes_on_the_results": {"notes": ["Relaxed Zr₂Co: space group I4/mcm, 6 atoms in the primitive cell, 17.64 Å³ per atom, 7.57 g/cm³", "Neighbours: Zr has 4 Co at 2.69 Å and 11 Zr at 3.02 to 3.44 Å. Co has 8 Zr at 2.69 Å and 2 Co at 2.70 Å.", "Formation energy: −0.284 eV per atom, from hcp Zr (space group P6_3/mmc) and ferromagnetic hcp Co (space group P6_3/mmc).", "Magnetism: no moments. No lower state came from starting with parallel or opposed spins.", "Band gap (PBEsol): none, so it is a metal. The density of states at the Fermi level, averaged over about 0.1 eV, is 1.33 per eV per atom."]}, "run_times": {"this_calculation": ["PBEsol single point, 12 runs: from 3 s (6 atoms, 288 k-points, light settings) to 11 s (12 atoms, 144 k-points, spin-polarised, light settings) on 4 vCPUs, summing to 78 s.", "PBEsol single point (12 atoms, 180 k-points, spin-polarised, light settings): 8 s on 16 vCPUs (AMD EPYC).", "PBEsol relaxation (6 atoms, 7×7×7 k-mesh, 6 steps): 6 s on 4 vCPUs (AMD EPYC).", "PBEsol single point with band energies (6 atoms, 8×8×8 k-mesh, bands at 197 k-points): 12 s on 4 vCPUs (AMD EPYC).", "Together these used 8.5 vCPU-minutes."]}}